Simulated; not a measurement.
{"formula": "Cs2RbSiF7", "space_group": "Cmmm", "property": "band gap", "method": {"name": "HSE06, without phonons or spin–orbit coupling, but for the values that name the coupling", "program": "dft"}, "values": {"band_gap_eV": 7.75, "gap_type": "direct", "valence_top_at": "Γ", "conduction_bottom_at": "Γ", "least_direct_gap_eV": 7.75, "band_gap_with_spin_orbit_eV": 7.74}, "structure": {"cell": {"a": 11.428, "b": 11.654, "c": 6.024}, "sites": [["Cs", "4e", 0.25, 0.25, 0], ["Cs", "4j", 0, 0.1936, 0.5], ["Rb", "4h", 0.3062, 0, 0.5], ["Si", "2a", 0, 0, 0], ["Si", "2b", 0.5, 0, 0], ["F", "4f", 0.25, 0.25, 0.5], ["F", "4g", 0.3518, 0, 0], ["F", "4i", 0, 0.1452, 0], ["F", "8n", 0, 0.3977, 0.2012], ["F", "8o", 0.1053, 0, 0.2001]], "relaxed_in": "r²SCAN", "starting_structure": "a calculated one from the Materials Project"}, "ground_state": {"method": "r²SCAN", "program": "dft", "energy_above_hull_meV_per_atom": 5, "band_gap_eV": 6.6, "magnetic_order": "none"}, "notes_on_the_results": {"notes": ["The gap with spin–orbit coupling is HSE06's, less the 0.01 eV that the coupling takes from the gap in r²SCAN on this structure."], "on_the_method": {"known_error": "In our tests on 19 halides to which it gave over 6 eV, HSE06 was 2 eV narrower than the measured gap on average."}}, "run_times": {"this_property": ["HSE06 single point with band energies (22 atoms, 3×3×3 k-mesh, bands at 5 k-points): 17 s on 16 vCPUs (AMD EPYC).", "r²SCAN+SOC single point with band energies (22 atoms, 24 k-points, with a search for the band edges over many further k-points): 11 s on 16 vCPUs (AMD EPYC).", "Together these used 7.5 vCPU-minutes.", "Of these, the runs added for a study of the band edges with spin–orbit coupling (methods run: r²SCAN+SOC) used 2.9 vCPU-minutes.", "A calculation may also rest on runs that weren't added for it."]}}